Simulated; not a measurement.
{"formula": "La3InGa3", "space_group": "C2/m", "property": "plasma frequency and Fermi velocity", "method": {"name": "r²SCAN", "program": "The DFT code and BoltzTraP2 26.3.1", "known_error": "In our tests on 28 metals, its plasma frequencies missed the measured ones by 13% in the median and were mostly too high, most of all in the magnets Fe and FeSn, at 1.7 and 2.6 times the measured."}, "notes": ["BoltzTraP2 interpolated the bands from 1101 irreducible k-points. The sums over the Fermi surface are at 300 K, without spin–orbit coupling. The plasma frequency is Drude's, unscreened. All electrons are taken to have one mean free path λ, which isn't calculated. Correlations that make electrons heavier are left out.", "These are the figures of the magnetic order that is given, and can change much with that order.", "The remaining notes are on the crystal's structure and ground state.", "r²SCAN can give a metal moments that are too large, or that the real one lacks, and can choose the wrong order."], "caution": "The crystal's structure or ground state is in some doubt; see the notes after the results.", "structure": {"cell": {"a": 11.596, "b": 4.626, "c": 15.036, "beta": 110.33}, "sites": [["La", "4i", 0.0222, 0, 0.3744], ["La", "4i", 0.1048, 0, 0.9239], ["La", "4i", 0.2411, 0, 0.2182], ["In", "4i", 0.2607, 0, 0.6049], ["Ga", "4i", 0.3772, 0, 0.4599], ["Ga", "4i", 0.3985, 0, 0.9258], ["Ga", "4i", 0.4669, 0, 0.7749]], "relaxed_in": "r²SCAN", "starting_structure": "a calculated one from the Alexandria database"}, "values": {"plasma_frequency_eV": 1.63, "rms_fermi_velocity_1e5_m_per_s": 2.19, "resistivity_times_mean_free_path_1e-16_ohm_m2": 47.0, "lowest_plasma_frequency_eV": 1.33, "highest_plasma_frequency_eV": 1.82, "resistivity_times_mean_free_path_along_best_axis_1e-16_ohm_m2": 38.5, "resistivity_times_mean_free_path_along_worst_axis_1e-16_ohm_m2": 65.8, "spin_polarisation_of_current_percent": 24}, "ground_state": {"method": "r²SCAN", "program": "dft", "energy_above_hull_meV_per_atom": 45, "magnetic_order": "ferromagnetic", "kind_of_order_is_decided_in_this_method": false}, "notes_on_the_results": {"notes": ["The plasma frequency is 1.82 eV normal to the ab plane, 1.71 along b and 1.33 along a, with a root mean square of 1.63.", "The resistivity times λ is 38.5 × 10⁻¹⁶ Ω m² at 4° from the normal to the ab plane, 44.1 along b and 65.8 at 4° from a, with a harmonic mean of 47.0.", "The mean plasma frequency is 1.29 eV for the majority spin and 1.01 eV for the minority spin, which add in squares. In these sums the two spins have 0.46 and 0.12 states per eV and atom, with root-mean-square velocities of 1.94 and 2.99 × 10⁵ m/s. With one relaxation time, the current's spin polarisation is 24%, in favour of the majority spin.", "The remaining notes are on the crystal's structure and ground state.", "The magnetic order is undecided, since the lowest states are too close to rank with confidence."]}, "run_times": {"this_property": ["r²SCAN single point with band energies, 8 runs (14 atoms, 300 k-points, spin-polarised): from 67 s (bands at 64 k-points) to 2.7 min (bands at 320 k-points) on 16 vCPUs, summing to 16 min.", "BoltzTraP2, band interpolation and Boltzmann transport, 4 runs (14 atoms, 17 bands): from 4 s (64 irreducible k-points) to 9 s (1,101 irreducible k-points) on 4 vCPUs, summing to 24 s.", "Together these used 4.4 vCPU-hours."]}}